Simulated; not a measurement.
{"formula": "Zr2Au3Al", "space_group": "Fmmm", "property": "relaxed structure and formation energy", "method": {"name": "r²SCAN", "program": "our DFT code", "known_error": "On alloys and other crystals with few anions or none in our tests, it missed measured formation enthalpies by 0.05 eV per atom and volumes by 1.5% on average. Its competing phases and elements may have used any of our builds. Put on one zero, their energies agreed within 0.13 meV per atom in nine of ten, but about one magnetic run in fifty ended in another state."}, "notes": ["A learned potential took the relaxation's first steps, and DFT finished it. No distortion of lower symmetry was looked for, except any that an order of spins or orbitals brings, so the crystal may be unstable against one.", "The values with spin–orbit coupling rest on a further run, with no atom moved. All the others leave it out. In our tests on six compounds, our DFT code and VASP differed by 0.01 eV per atom on average in the coupling's effect on the formation energy.", "The hull is built from a list of measured and predicted phases of these elements, in the same method. Most of those were relaxed by a learned potential and then loosely by DFT, which in a few left the potential's cell as it was.", "In our tests the cohesive energies of 22 transition metals missed by 0.4 eV per atom on average, and a compound carries its elements' errors in proportion.", "The states at the Fermi level are averaged over about 0.1 eV.", "A label such as Zr1 counts that element's sites, in the structure's order.", "The formation energy is relative to ω-Zr (lower in r²SCAN than its usual form), fcc Au and fcc Al.", "Our list of phases has no other structure of this formula, so none was compared."], "values": {"formation_energy_eV_per_atom": -0.628, "energy_above_hull_meV_per_atom": 35, "cohesive_energy_eV_per_atom": 4.83, "band_gap_eV": 0.0, "states_at_fermi_level_per_eV_per_atom": 0.52, "unenhanced_sommerfeld_coefficient_mJ_per_K2_per_mol_of_atoms": 1.23, "density_g_per_cm3": 12.12, "volume_Å3_per_atom": 18.27, "magnetic_order": "none", "formation_energy_with_spin_orbit_eV_per_atom": -0.664, "band_gap_with_spin_orbit_eV": 0.0, "states_at_fermi_level_with_spin_orbit_per_eV_per_atom": 0.51, "dimensions_of_bonding": 3, "is_polar": false, "nearest_neighbours_Å": {"Au–Al": 2.57, "Zr–Zr": 2.89}, "neighbours": {"Zr1": "2 Zr at 2.95 Å, 8 Au (4 at 3.01 and 4 at 3.03 Å) and 4 Al at 3.05 Å", "Zr2": "2 Zr at 2.89 and 3.00 Å, 10 Au (4 at 3.01, 2 at 3.10 and 4 at 3.14 Å) and 2 Al at 3.08 Å", "Au1": "3 Al (1 at 2.59 and 2 at 2.95 Å), 2 Au at 2.78 Å and 6 Zr (4 at 3.03 and 2 at 3.10 Å)", "Au2": "1 Al at 2.57 Å, 4 Au (1 at 2.77, 1 at 2.78 and 2 at 2.95 Å) and 6 Zr (4 at 3.01 and 2 at 3.14 Å)", "Al": "5 Au (2 at 2.57, 1 at 2.59 and 2 at 2.95 Å) and 6 Zr (4 at 3.05 and 2 at 3.08 Å)"}, "shortest_distances_of_other_pairs_Å": {"Al–Al": 3.96}, "lowest_mixture_of_other_formulas": [{"formula": "ZrAu2", "space_group": "I4/mmm", "share_of_atoms": 0.5, "formation_energy_eV_per_atom": -0.637, "structure_is_from": "the Materials Project"}, {"formula": "ZrAuAl", "space_group": "Pnma", "share_of_atoms": 0.5, "formation_energy_eV_per_atom": -0.689, "structure_is_from": "Alexandria"}], "energy_above_that_mixture_meV_per_atom": 35}, "structure": {"cell": {"a": 5.893, "b": 9.276, "c": 16.044}, "sites": [["Zr", "8f", 0.25, 0.25, 0.25], ["Zr", "8g", 0.2451, 0, 0], ["Au", "8i", 0, 0, 0.1708], ["Au", "16m", 0, 0.2389, 0.4138], ["Al", "8i", 0, 0, 0.3325]], "relaxed_in": "r²SCAN", "before_relaxation": {"source": "a calculated one from the Alexandria database", "space_group": "Fmmm", "cell": {"a": 5.937, "b": 9.34, "c": 16.142}, "sites": [["Zr", "8f", 0.25, 0.25, 0.25], ["Zr", "8g", 0.2456, 0, 0], ["Au", "8i", 0, 0, 0.1715], ["Au", "16m", 0, 0.2394, 0.4137], ["Al", "8i", 0, 0, 0.3328]]}}, "notes_on_the_results": {"notes": ["No lower state came from starting with parallel or opposed spins. The first, coarse run had moments, which died in the relaxation."]}, "run_times": {"relaxation_and_ground_state": ["The learned potential PET-MAD, first guess at the structure, which DFT may not use (12 atoms): 12 s on 4 vCPUs (AMD EPYC).", "Our DFT code, r²SCAN single point, 10 runs (12 atoms): from 13 s (189 k-points, light settings) to 34 s (189 k-points, spin-polarised, light settings) on 4 vCPUs (AMD EPYC), summing to 3.8 min.", "Our DFT code, r²SCAN single point, 4 runs (24 atoms, 96 k-points, spin-polarised, light settings): 21 to 54 s each on 16 vCPUs (AMD EPYC), summing to 2.6 min.", "Our DFT code, r²SCAN relaxation, 3 runs (12 atoms): from 19 s (405 k-points, 5 steps) to 31 s (189 k-points, spin-polarised, 6 steps) on 16 vCPUs (AMD EPYC), summing to 78 s.", "Our DFT code, r²SCAN single point with band energies (12 atoms, 245 k-points, bands at 176 k-points): 10 s on 16 vCPUs (AMD EPYC).", "Our DFT code, r²SCAN single point with density of states (12 atoms, 96 k-points, 768-point k-mesh for the density of states): 13 s on 16 vCPUs (AMD EPYC).", "Our DFT code, r²SCAN+SOC single point with density of states (12 atoms, 96 k-points, 768-point k-mesh for the density of states): 31 s on 16 vCPUs (AMD EPYC).", "Together these used 93 vCPU-minutes."]}}